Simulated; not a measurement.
{"formula": "Cu3(TeO3)2Br2", "space_group": "C2/m", "property": "lattice thermal conductivity", "of": {"temperature_K": 600}, "method": {"name": "the phonons' Boltzmann equation with three-phonon, four-phonon and isotope scattering but none by spins, and wave-like tunnelling between branches, on forces from r²SCAN+rVV10", "program": "The DFT code, phono3py 4.13 and FourPhonon 1.3, with our own scripts for the force constants", "known_error": "In our tests near 300 K, some in PBEsol, crystals that were too anharmonic for this method or had imaginary modes came out at 0.3 to 4 times the measured value."}, "notes": ["The forces are those of the antiferromagnetic state that was calculated, at 0 K. Heat that the spins carry is left out, and so is their scattering of phonons. That scattering would lower the lattice's part, above all where the spins are disordered. In our test at 300 K, MnF₂, MnO and MnTe, and NiO and Fe₂O₃ with a U, came out at 0.7 to 1.4 times their measured conductivities, but Cr₂O₃ at 3.4 times.", "An element's sites are numbered in the order in which the structure lists them.", "Wavevectors q are in the reciprocal axes of the conventional cell.", "The values leave out spin–orbit coupling.", "The remaining notes are on the crystal's structure and ground state.", "r²SCAN binds monovalent Cu in oxides too weakly against divalent Cu and the metal, by about 0.1 eV for each Cu atom in our test against measurement. So it makes Cu₂O unstable against CuO and Cu, though the real one is stable. r²SCAN binds monovalent Cu in halides too weakly against divalent Cu and the metal, by 0.3 to 0.5 eV for each Cu atom in our tests against measurement. So it makes the real CuCl, CuBr and CuI unstable, and halides with less Cu too stable.", "Without a U, the gap in r²SCAN+rVV10 of a compound with moments on an open d shell can be several times too narrow.", "r²SCAN+rVV10 can choose the wrong magnetic order, or give one to a crystal that really has none."], "caution": "Some of these results are doubtful; see the notes after them.", "structure": {"cell": {"a": 9.304, "b": 6.239, "c": 8.133, "beta": 107.83}, "sites": [["Cu", "2a", 0, 0, 0], ["Cu", "4i", 0.4119, 0, 0.1358], ["Te", "4i", 0.1621, 0, 0.7361], ["Br", "4i", 0.2899, 0, 0.3623], ["O", "4i", 0.3611, 0, 0.8715], ["O", "8j", 0.0836, 0.1961, 0.869]], "relaxed_in": "r²SCAN+rVV10", "starting_structure": "a measured one from the Crystallography Open Database"}, "values": {"conductivity_W_per_m_K": null}, "ground_state": {"method": "r²SCAN+rVV10", "program": "dft", "energy_above_hull_meV_per_atom": 6, "magnetic_order": "antiferromagnetic"}, "notes_on_the_results": {"notes": ["The conductivity isn't settled, since at 600 K the calculated widths of its phonons are on average 11.7% of their frequencies, and we trust this perturbation theory only up to 8%. Without four-phonon scattering, whose calculated rates are unsure once they are so high, the mean width would be 6.6%. The fitted force constants give no imaginary phonon.", "Much of the heat would pass by tunnelling between modes, which this method overestimates in a crystal of weakly bound layers, chains or molecules. The solution itself came to 0.95 W/(m K), as a mean over directions. That and the figures below may be far off, and count as no values. In our tests, crystals that were too anharmonic mostly came out at 0.4 to 0.9 times their measured conductivities, but CuI at 4 times. The force constants were fitted to the forces in 54 randomly displaced supercells, with Born charges found by perturbation theory with PBEsol+U, on the crystal as relaxed in that, with a U of 7 eV on Cu.", "By direction, the solution came to 0.89 W/(m K) along a, 1.61 along b and 0.46 along c, and its principal values are 0.32, 0.91 and 1.61. The lowest lies 11° from the normal to a and b. The lowest isn't settled, since much of it is tunnelling between modes, which this method overestimates across weakly bound layers or chains.", "The heat capacity is 2.25 MJ/(m³ K). In displacements as large as classical thermal motion's, the cubic forces are 24% of the harmonic ones. The strongest bonds set that figure, which says little of a loosely held atom. Over all the modes, most of which carry little heat, the phonons' widths are on average 11.7% of their frequencies, and would be 6.6% without four-phonon scattering. Four-phonon collisions make 33% of the scattering of those that carry the heat.", "Half of the heat is carried by phonons below 36 cm⁻¹, and nine tenths below 176, in a spectrum that reaches 801 and whose widest gap runs from 392 to 469. Half is carried by free paths of over 6.6 nm, in modes that hold 0.70% of the heat capacity. Half is carried by phonons that are faster than 2.1 km/s, and half by those that live longer than 2.7 ps. These medians follow whichever modes still carry the heat, so more scattering can raise them.", "By frequency, in steps of 50 cm⁻¹ from zero, the shares of the heat are 64, 14, 9, 5, 2 and 2%, with 4% above 300. By branch, counted from the lowest at each wavevector, the first 6 carry 17, 25, 25, 3, 1 and 0%, and the other 33 together 29%.", "These are the 8 modes with the largest shares of the heat on this mesh of 630 wavevectors, each with its number of equivalent wavevectors, its frequency, speed and lifetime, and their joint share: branch 3 at q = (0, 1/9, 1/7), ×4, 36 cm⁻¹, 5.5 km/s, 6.8 ps, 5.7%; branch 3 at q = (0, 1/9, 0), ×2, 35 cm⁻¹, 5.5 km/s, 6.8 ps, 3.3%; branch 3 at q = (0, 0, 1/7), ×2, 17 cm⁻¹, 3.5 km/s, 17 ps, 3.2%; branch 2 at q = (0, 1/9, 0), ×2, 15 cm⁻¹, 2.5 km/s, 30 ps, 3.0%; branch 2 at q = (0, 1/9, 3/7), ×4, 36 cm⁻¹, 5.0 km/s, 5.1 ps, 2.7%; branch 3 at q = (0, 1/9, 2/7), ×4, 37 cm⁻¹, 4.7 km/s, 5.1 ps, 2.5%; branch 2 at q = (1/5, 0, 0), ×2, 15 cm⁻¹, 2.2 km/s, 26 ps, 2.4%; branch 2 at q = (1/5, 0, −1/7), ×2, 17 cm⁻¹, 2.2 km/s, 17 ps, 1.5%. The modes nearest Γ also stand for the longer waves that the mesh misses, so their shares, and those of the lowest frequencies, depend on the mesh. The four-phonon rates are sampled at random, so the lifetime and share of a mode that is scattered mostly that way can be far off.", "It would be 52% higher without four-phonon scattering, the same with one isotope of each element, and 1% lower by relaxation times, which treat every collision as resisting the flow. Tunnelling between modes gives 34% of it, or 0.32 W/(m K), which is left out of the shares of the heat above. Our own correction for the longest sound waves, which phono3py's mesh samples poorly, gives 9% of the conductivity. In grains of 100 nm, whose walls scatter every phonon, it is 0.86 W/(m K), or 91% as much. That includes 0.32 W/(m K) of tunnelling, which was calculated again with the walls' scattering added to the modes' widths. Of the heat in those grains, tunnelling aside, half is carried below 40 cm⁻¹ and nine tenths below 192, and the lowest three branches carry 62%. Tunnelling isn't calculated again for the mean values without four-phonon scattering and with one isotope of each element, but is held at 0.32 W/(m K).", "By the fitted force constants, the lowest optical mode at Γ is 48 cm⁻¹, with 74% of its kinetic energy on Br and 17% on Cu (11% on Cu1); and the lowest mode of the waves that double the cell, at q = (0, 0, 1/2), is 8 cm⁻¹, moving the atoms mostly along b, with 42% of its kinetic energy on Te, 27% on Cu (18% on Cu2), 17% on Br and 14% on O. Under 40 cm⁻¹ the fit can be off by tens of cm⁻¹, and can hide a weak instability. A mode can be low because its atoms are heavy, so these shares needn't show which atom is held most loosely.", "At 600 K its phonons are strongly damped. Heat then also shifts their frequencies, which is left out, and can change the value by a third or more.", "In its harmonic spectrum, by frozen waves, a mode at Γ or on the zone's boundary is too soft, beside the calculation's noise, to be sure of its frequency or that it's real."]}, "run_times": {"this_property": ["Drawing of randomly displaced supercells: 2 s on 4 vCPUs (Intel Xeon).", "r²SCAN+rVV10 single point, 58 runs (spin-polarised): from 33 s (78 atoms, 2×2×2 k-mesh) to 2.7 min (130 atoms, 9 k-points) on 16 vCPUs, summing to 65 min.", "PBEsol+U single point, 2 runs (26 atoms, 24 k-points, spin-polarised): 18 to 19 s each on 4 vCPUs (AMD EPYC).", "PBEsol+U search for the lowest filling of the orbitals (26 atoms, 9 k-points, spin-polarised, light settings): 34 s on 4 vCPUs (AMD EPYC).", "PBEsol+U relaxation, 3 runs (26 atoms, spin-polarised): from 13 s (24 k-points, 2 steps) to 29 s (24 k-points, 11 steps) on 16 vCPUs (AMD EPYC), summing to 70 s.", "PBEsol+U single point with band energies, 2 runs (26 atoms, 80 k-points, spin-polarised): 31 s (bands at 31 k-points) and 42 s (bands at 73 k-points) on 16 vCPUs (AMD EPYC).", "PBEsol+U DFPT permittivity and Born charges with their ground state (26 atoms, 48 k-points, further k-points of its own for the field's response, spin-polarised): 1.7 min on 16 vCPUs (AMD EPYC).", "phono3py and FourPhonon, phonon Boltzmann transport with three-phonon scattering and randomly sampled four-phonon processes, after a fit of force constants to given forces (13 atoms, 630 three-phonon q-points): 6.4 min on 16 vCPUs (AMD EPYC).", "Together these used 20 vCPU-hours."]}}